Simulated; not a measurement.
{"material": "amorphous SiO₂/largely crystalline HfO₂ with an oxide layer of V", "family": "dipole layers between amorphous silica and largely crystalline hafnia", "design": {"dopant": "V", "codopant": null, "share": 50}, "added_cations_1e14_per_cm2": {"V": 7.26}, "method": "Learned potentials made this structure. NEP89 quenched the two films, and PET-MAD relaxed them, and then, with every mass set to 25 u, melted the middle of the stack at 5000 K, held it at 3200 K for 4.5 ps, cooled it to 1400 K in 9 ps and then to 100 K, and relaxed it. r²SCAN at 500 eV (PAW, Γ point, dipole correction) then relaxed it for up to 12 steps, towards 0.12 eV/Å. Atoms tagged 0 stayed where the potentials put them, and those tagged 2 moved as one body. The undoped stacks' and crystalline oxides' values were calculated beforehand in the DFT code, with the same PAW files. A threshold shift is the vacuum step of a blank, which is the same stack with a layer of HfO₂, less this stack's.", "check_against_measurements": "This method missed its check: for six elements, differences between mean shifts were 0.32 V off, where 0.25 was allowed and predicting no change gives 0.44. That supports a large change's direction, and not its size. The other quantities are unchecked. No measured shift was compared for V.", "limits": "There is no silicon channel, gate metal or fixed charge, and the layer was put at the interface by hand. The potentials have no explicit long-range electrostatics. PET-MAD's energies favour large dipoles more than r²SCAN's do, so it probably exaggerates differences between layers. The slab's free faces can set its gap. The melt's height is fixed by an assumed volume for each oxide, which the added thickness mostly repeats.", "note": "This is one small glass. Its step scatters from glass to glass by 0.6 to 1.2 V, depending on the layer, so only the mean of many is a prediction. A state's shares are as the DFT code divides it among the atoms, and another division would give other shares.", "zero_of_the_shifts": "The blank only adds HfO₂ to HfO₂, which should shift nothing, yet its vacuum step lies 0.26 ± 0.05 V from that of the stack with no layer, for an unknown cause. So the zero of these shifts is unsure by about that much, and those from the blank were mostly more negative than the measured ones.", "threshold_shift_of_all_cells_V": {"mean": -0.254, "standard_error": 0.067, "cells": 125, "mean_from_the_stack_with_no_layer": 0.003}, "r2SCAN": {"vacuum_step_hafnia_less_silica_eV": -0.834, "slab_gap_eV": 2.249, "highest_filled_state_shares": {"O": 0.95, "Si": 0.0, "Hf": 0.05, "V": 0.0}, "lowest_empty_state_shares": {"O": 0.24, "Si": 0.0, "Hf": 0.03, "V": 0.72}, "threshold_shift_V": -0.549, "largest_force_left_eV_per_angstrom": 0.114, "dopants": {"V": {"effective_coordination_number": 3.85, "oxygen_bond_angstrom": 1.731, "share_of_its_oxygens_on_Si": 0.16, "share_of_its_oxygens_on_Hf": 0.65}}, "Si_O_Si_bridges": 45, "oxygens_on_one_Si": 6, "O_O_bonds": 0}, "structure_from_the_learned_potentials": {"cell_angstrom": [10.5, 10.5, 30.0], "elements": "O O O O O O O O Si O Si O O O Si O Si O O Si O Si O O Si Si Si O O O Si O O O Si O Si O O O Si O O O O O O O O Si Si Si Si O Si O O O O Si O O Si O Si O Si O O O Si Si Hf O O Hf Hf O O O O Hf O O O O O Hf O Hf O O O O Hf O O Hf O Hf O Hf O O O O O O Hf O O O O Hf Hf Hf O Hf O O Hf O O O Hf O Hf O O O Hf Hf O O Hf O Hf O O O Hf O Hf O O O O V O O O V V O V O V O O O O O O O O O O V V O V O", "tags": "0010101011011011001010000001111001010101011010001010001011110011101010112121222212122121111211212112121222112222121121221121221221221121111212111111111111111111111111111111", "positions_angstrom": [[5.346, 7.885, 5.541], [6.791, 5.822, 5.942], [7.635, 9.916, 10.557], [0.037, 2.566, 6.757], [5.929, 5.977, 11.788], [3.437, 4.273, 8.176], [8.025, 4.402, 12.226], [1.665, 0.792, 5.789], [4.128, 9.711, 12.224], [6.807, 1.725, 10.143], [1.586, 2.216, 6.551], [7.108, 4.737, 9.79], [1.331, 9.957, 9.592], [2.336, 8.826, 7.287], [7.883, 0.672, 9.558], [1.927, 3.284, 10.217], [7.77, 0.373, 6.39], [4.191, 5.452, 5.917], [7.49, 2.014, 13.828], [1.474, 7.513, 7.764], [5.593, 3.348, 11.604], [8.383, 5.905, 6.211], [7.542, 0.557, 7.985], [5.347, 9.317, 7.737], [9.937, 8.491, 6.001], [5.214, 8.133, 8.852], [2.143, 9.734, 5.926], [2.439, 4.024, 15.31], [5.272, 8.559, 12.184], [3.912, 8.649, 9.607], [0.183, 0.12, 10.532], [5.153, 6.782, 7.937], [8.458, 3.424, 8.076], [2.465, 2.756, 12.829], [2.932, 2.97, 8.991], [4.764, 0.63, 11.634], [5.375, 6.476, 6.34], [7.836, 7.804, 12.013], [8.534, 5.994, 7.836], [2.704, 9.164, 11.615], [9.028, 3.075, 6.578], [8.226, 10.078, 13.208], [9.601, 5.088, 10.145], [8.937, 9.77, 6.091], [8.584, 5.81, 15.353], [9.098, 7.178, 5.464], [3.725, 9.862, 5.485], [1.899, 6.135, 6.984], [9.505, 0.922, 9.71], [8.52, 4.809, 8.947], [6.31, 7.523, 11.511], [2.922, 4.879, 6.745], [5.168, 9.394, 6.109], [10.449, 7.977, 7.456], [8.45, 9.296, 11.823], [0.84, 8.941, 5.222], [6.338, 7.784, 9.913], [0.94, 1.145, 11.499], [10.009, 9.413, 11.404], [1.375, 2.687, 11.639], [6.382, 10.398, 5.676], [2.355, 1.893, 7.937], [2.374, 8.787, 10.059], [4.24, 2.243, 9.636], [7.608, 0.511, 14.353], [8.192, 1.866, 5.882], [5.328, 1.941, 10.787], [2.261, 3.598, 5.953], [1.714, 7.432, 9.383], [8.988, 4.465, 5.727], [9.591, 4.779, 11.763], [6.617, 4.579, 11.33], [3.936, 2.426, 24.353], [9.617, 8.381, 20.478], [2.647, 4.179, 24.723], [2.498, 5.932, 20.689], [1.27, 4.178, 23.253], [0.148, 9.428, 22.956], [7.928, 5.921, 22.762], [7.923, 9.423, 22.762], [4.237, 2.099, 18.902], [3.933, 9.426, 24.354], [6.781, 2.268, 19.202], [5.401, 5.927, 22.955], [5.087, 7.676, 24.774], [4.224, 9.345, 16.514], [2.674, 9.426, 22.77], [5.73, 5.792, 20.486], [9.027, 5.425, 18.224], [7.708, 9.256, 20.559], [7.451, 8.51, 18.733], [7.892, 7.675, 24.714], [6.163, 0.359, 17.92], [1.334, 9.508, 19.195], [1.27, 7.679, 23.255], [6.575, 7.636, 21.146], [2.642, 0.676, 24.724], [7.902, 6.929, 17.537], [1.774, 7.848, 21.133], [3.938, 5.926, 24.351], [6.515, 0.406, 20.906], [6.522, 4.178, 23.248], [1.486, 0.657, 21.11], [10.333, 7.679, 24.778], [5.089, 4.177, 24.775], [2.644, 7.679, 24.726], [8.465, 0.451, 15.747], [1.533, 4.181, 21.101], [9.181, 9.426, 24.346], [2.678, 5.93, 22.769], [0.151, 2.428, 22.957], [5.397, 9.428, 22.958], [4.005, 4.479, 20.514], [9.183, 2.427, 24.346], [0.158, 0.863, 19.477], [4.698, 7.846, 18.062], [5.084, 0.678, 24.777], [2.935, 2.621, 20.548], [7.891, 0.679, 24.711], [10.331, 0.677, 24.775], [7.885, 1.519, 17.604], [1.7, 4.696, 17.814], [7.894, 4.18, 24.724], [6.208, 6.244, 18.666], [6.514, 0.678, 23.245], [7.925, 2.435, 22.762], [2.879, 9.647, 20.658], [0.154, 5.929, 22.962], [10.336, 4.176, 24.777], [7.581, 3.039, 16.445], [1.268, 0.678, 23.253], [9.183, 5.925, 24.348], [9.929, 3.885, 14.583], [5.969, 7.131, 16.426], [6.517, 7.678, 23.245], [9.07, 0.703, 20.655], [10.391, 4.308, 19.158], [8.417, 8.273, 16.023], [9.508, 0.113, 17.946], [2.676, 2.424, 22.771], [7.778, 3.775, 14.688], [5.398, 2.428, 22.957], [8.095, 2.622, 20.689], [3.705, 9.879, 13.79], [6.661, 4.14, 21.147], [1.356, 2.469, 19.242], [0.787, 6.251, 19.55], [5.375, 0.952, 19.362], [4.233, 4.963, 16.679], [9.407, 4.044, 20.799], [0.948, 6.078, 15.59], [2.467, 2.488, 14.634], [0.339, 7.985, 19.418], [6.14, 10.438, 14.804], [4.472, 10.403, 15.258], [9.327, 2.505, 18.755], [5.098, 5.867, 15.472], [2.977, 7.008, 17.402], [10.085, 5.901, 12.848], [3.918, 6.547, 14.628], [0.022, 3.494, 11.957], [3.992, 0.85, 20.904], [1.145, 1.729, 15.047], [3.844, 1.501, 15.426], [0.345, 9.382, 15.616], [4.061, 7.01, 19.933], [6.096, 4.799, 14.516], [2.447, 5.495, 16.602], [9.528, 9.461, 16.474], [10.038, 7.995, 17.926], [10.108, 5.538, 14.642], [4.399, 9.516, 19.251]]}, "structure_after_r2SCAN": {"cell_angstrom": [10.5, 10.5, 30.0], "elements": "O O O O O O O O Si O Si O O O Si O Si O O Si O Si O O Si Si Si O O O Si O O O Si O Si O O O Si O O O O O O O O Si Si Si Si O Si O O O O Si O O Si O Si O Si O O O Si Si Hf O O Hf Hf O O O O Hf O O O O O Hf O Hf O O O O Hf O O Hf O Hf O Hf O O O O O O Hf O O O O Hf Hf Hf O Hf O O Hf O O O Hf O Hf O O O Hf Hf O O Hf O Hf O O O Hf O Hf O O O O V O O O V V O V O V O O O O O O O O O O V V O V O", "tags": "0010101011011011001010000001111001010101011010001010001011110011101010112121222212122121111211212112121222112222121121221121221221221121111212111111111111111111111111111111", "positions_angstrom": [[5.346, 7.885, 5.541], [6.791, 5.822, 5.942], [7.633, 9.965, 10.523], [0.037, 2.566, 6.757], [5.926, 6.067, 11.763], [3.437, 4.273, 8.176], [8.074, 4.592, 12.182], [1.665, 0.792, 5.789], [4.123, 9.808, 12.191], [6.84, 1.798, 10.122], [1.586, 2.216, 6.551], [7.115, 4.78, 9.781], [1.335, 9.989, 9.56], [2.336, 8.826, 7.287], [7.899, 0.722, 9.543], [1.915, 3.292, 10.203], [7.77, 0.373, 6.39], [4.191, 5.452, 5.917], [7.596, 2.322, 13.658], [1.474, 7.513, 7.764], [5.636, 3.424, 11.595], [8.383, 5.905, 6.211], [7.542, 0.557, 7.985], [5.347, 9.317, 7.737], [9.937, 8.491, 6.001], [5.214, 8.133, 8.852], [2.143, 9.734, 5.926], [2.564, 4.328, 15.212], [5.251, 8.642, 12.186], [3.903, 8.634, 9.596], [0.193, 0.152, 10.509], [5.153, 6.782, 7.937], [8.458, 3.424, 8.076], [2.396, 2.853, 12.836], [2.932, 2.97, 8.991], [4.79, 0.703, 11.592], [5.375, 6.476, 6.34], [7.81, 7.931, 12.068], [8.534, 5.994, 7.836], [2.709, 9.241, 11.583], [9.028, 3.075, 6.578], [8.285, 10.322, 13.1], [9.65, 5.112, 10.07], [8.937, 9.77, 6.091], [8.693, 6.149, 15.031], [9.098, 7.178, 5.464], [3.725, 9.862, 5.485], [1.899, 6.135, 6.984], [9.519, 0.967, 9.695], [8.52, 4.809, 8.947], [6.306, 7.62, 11.521], [2.922, 4.879, 6.745], [5.168, 9.394, 6.109], [10.449, 7.977, 7.456], [8.456, 9.396, 11.803], [0.84, 8.941, 5.222], [6.35, 7.839, 9.916], [0.949, 1.167, 11.488], [10.013, 9.435, 11.36], [1.342, 2.719, 11.625], [6.382, 10.398, 5.676], [2.355, 1.893, 7.937], [2.37, 8.815, 10.042], [4.264, 2.298, 9.632], [7.644, 0.818, 14.182], [8.192, 1.866, 5.882], [5.366, 2.018, 10.771], [2.261, 3.598, 5.953], [1.7, 7.453, 9.387], [8.988, 4.465, 5.727], [9.652, 4.858, 11.682], [6.632, 4.678, 11.322], [3.912, 2.856, 24.128], [9.567, 8.768, 20.298], [2.623, 4.609, 24.498], [2.481, 6.351, 20.462], [1.246, 4.608, 23.028], [0.124, 9.858, 22.732], [7.904, 6.351, 22.538], [7.899, 9.853, 22.537], [4.222, 2.536, 18.675], [3.909, 9.856, 24.129], [6.772, 2.661, 19.003], [5.377, 6.357, 22.73], [5.063, 8.106, 24.549], [4.338, 9.644, 16.39], [2.65, 9.856, 22.546], [5.719, 6.204, 20.325], [9.083, 5.787, 17.915], [7.674, 9.69, 20.344], [7.372, 8.924, 18.506], [7.868, 8.104, 24.49], [6.126, 0.772, 17.696], [1.308, 9.918, 18.995], [1.246, 8.109, 23.03], [6.551, 8.077, 20.932], [2.618, 1.106, 24.5], [7.932, 7.314, 17.356], [1.738, 8.272, 20.891], [3.914, 6.356, 24.126], [6.468, 0.819, 20.691], [6.498, 4.607, 23.023], [1.467, 1.09, 20.89], [10.309, 8.108, 24.553], [5.065, 4.606, 24.551], [2.62, 8.109, 24.502], [8.442, 0.76, 15.602], [1.507, 4.608, 20.86], [9.157, 9.856, 24.121], [2.654, 6.36, 22.545], [0.127, 2.858, 22.732], [5.373, 9.858, 22.733], [3.982, 4.895, 20.314], [9.159, 2.857, 24.122], [0.144, 1.271, 19.266], [4.832, 8.254, 17.947], [5.06, 1.107, 24.553], [2.916, 3.05, 20.324], [7.867, 1.109, 24.486], [10.307, 1.107, 24.55], [7.888, 1.856, 17.43], [1.759, 5.126, 17.664], [7.87, 4.609, 24.499], [6.273, 6.625, 18.529], [6.49, 1.108, 23.021], [7.901, 2.865, 22.538], [2.863, 10.077, 20.444], [0.13, 6.359, 22.737], [10.312, 4.605, 24.552], [7.632, 3.38, 16.289], [1.244, 1.108, 23.028], [9.159, 6.355, 24.124], [10.044, 4.155, 14.512], [6.049, 7.424, 16.253], [6.493, 8.108, 23.02], [9.035, 1.113, 20.431], [10.412, 4.688, 18.921], [8.448, 8.598, 15.812], [9.512, 0.48, 17.759], [2.652, 2.854, 22.546], [7.881, 4.088, 14.544], [5.374, 2.858, 22.732], [8.096, 3.072, 20.474], [3.686, 10.079, 13.737], [6.646, 4.542, 20.929], [1.356, 2.871, 19.004], [0.75, 6.671, 19.338], [5.356, 1.39, 19.152], [4.336, 5.249, 16.606], [9.388, 4.512, 20.551], [1.068, 6.413, 15.396], [2.467, 2.759, 14.651], [0.314, 8.394, 19.259], [6.144, 10.777, 14.56], [4.519, 10.696, 15.125], [9.323, 2.9, 18.56], [5.163, 6.125, 15.375], [3.112, 7.36, 17.228], [10.247, 6.029, 12.638], [3.922, 6.759, 14.564], [-0.034, 3.503, 11.914], [3.972, 1.289, 20.677], [1.173, 2.07, 15.248], [3.888, 1.774, 15.34], [0.348, 9.743, 15.429], [4.076, 7.426, 19.757], [6.174, 5.084, 14.406], [2.552, 5.889, 16.446], [9.542, 9.794, 16.306], [9.995, 8.41, 17.757], [10.243, 5.809, 14.456], [4.401, 9.929, 19.079]]}, "run_times": ["melt and quench of 2 cells with the learned potential PET-MAD, 64 runs (172 atoms): 2,081 to 5,936 s each on 4 vCPUs (AMD EPYC, Intel Xeon).", "r²SCAN relaxation, 128 runs (172 atoms): 104 to 733 s each on 16 vCPUs (AMD EPYC, Intel Xeon).", "HSE06 single point, 4 runs (172 atoms): 557 to 805 s each on 16 vCPUs (AMD EPYC)."]}